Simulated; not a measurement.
{"formula": "Ba2BSe4", "space_group": "P2_1/m", "property": "Bader charges", "method": {"name": "r²SCAN+rVV10, with Bader's analysis of the density", "program": "our DFT code", "known_error": "In our tests on over 100 crystals, our DFT code's and VASP's mean charges of an element differed by 0.01 e in the median, and by about 0.3 e at most, in perchlorates, where our DFT code's match a calculation with all the electrons."}, "notes": ["Sites are numbered by element in the order of the structure's list, and are given only where an element's atoms differ by 0.05 e or more.", "A Bader charge is not an oxidation state: in a salt it's usually smaller, and in an alloy it also counts how the atoms share the space.", "Our own script averages the atoms' charges, and gives any maximum of the density on a bond between two like atoms of a non-metal or metalloid to those atoms.", "Electrons between the atoms, as in an electride, count as an atom's unless the density has a maximum there."], "structure": {"cell": {"a": 6.895, "b": 6.226, "c": 9.369, "beta": 107.43}, "sites": [["Ba", "2e", 0.1853, 0.25, 0.414], ["Ba", "2e", 0.2931, 0.25, 0.9643], ["B", "2e", 0.7238, 0.25, 0.7919], ["Se", "2e", 0.8377, 0.25, 0.0209], ["Se", "2e", 0.9208, 0.25, 0.6642], ["Se", "4f", 0.5073, 0.5105, 0.2819]], "relaxed_in": "r²SCAN+rVV10", "starting_structure": "a calculated one from the Alexandria database"}, "values": {"mean_charges_e": {"Ba": 1.44, "B": 0.73, "Se": -0.9}, "charges_of_unlike_sites_e": {"Se1": -1.02, "Se2": -1.07, "Se3": -0.77}, "mean_basin_volumes_Å3": {"Ba": 26.6, "B": 7.4, "Se": 32.8}}, "ground_state": {"method": "r²SCAN+rVV10", "program": "our DFT code", "energy_above_hull_meV_per_atom": 80, "magnetic_order": "none"}, "run_times": {"this_property": ["Our DFT code, r²SCAN+rVV10 single point with Bader charges (14 atoms, 240 k-points): 23 s on 16 vCPUs (AMD EPYC)."]}}